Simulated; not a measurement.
{"title": "On bare CuO(111), one Cu atom takes 2 Cl and then 2 PMe₃", "sort": "ligand addition", "process": "A model of a step in thermal atomic layer etching. Materials and reagents are varied systematically, so this pair needn't be a known or workable etch.", "surface": "bare CuO(111). The reacting atom is one of the top Cu atoms, chosen for its low coordination. It starts with 3 O as neighbours.", "notation": "Each energy is that of its equation's right side less the left, so it's negative where energy is released. What isn't in square brackets is a gas. PMe₃ is trimethylphosphine.", "series": [{"series": "On oxides, a metal atom takes 2 Cl and then 2 PMe₃", "what_changes": "the surface", "here": "bare CuO(111)"}, {"series": "On bare CuO(111), one Cu atom takes 2 Cl and then 2 of a neutral base", "what_changes": "the ligand", "here": "PMe₃"}, {"series": "On bare CuO(111), one Cu atom takes 2 Cl and then one PMe₃ after another", "what_changes": "their number", "here": 2}], "method": {"slab": "The slab was cut from the crystal, at r²SCAN+rVV10's lattice, as a stoichiometric and nonpolar one whose ending the learned potential PET-MAD chose. Both its sides were relaxed in r²SCAN+rVV10 before its lowest atoms were held. Its ions start in high spin, in an antiferromagnetic order. The searches for lower electronic states keep that order, and no Hubbard U is used. For this record DFT relaxed all but the 32 held atoms of the slab's 128 (Cu₆₄O₆₄), in a periodic cell of 11.49 by 12.90 Å at 111° (1.39 nm²) that is 27.5 Å high.", "dft": "Plane-wave PAW DFT in our DFT code, with a cutoff of 570 eV (around which the plane waves fade out), a 2×2 mesh of k-points shifted from Γ by 0.5 and 0.5 of a step, Gaussian smearing of 0.02 eV and a dipole correction. Each gas is one molecule in a box, at the same cutoff. Structures were converged on r²SCAN+rVV10's own forces, to 0.03 eV/Å unless a doubt says otherwise, by our optimiser, in which a learned potential only chooses the next point. Each energy is then a single point with a search for lower electronic states, magnetic ones included. The values in HSE06-D3(BJ), rev-vdW-DF2 and RPBE are such single points on r²SCAN+rVV10's structures, and not those methods' own minima or saddles. RPBE has no dispersion term, so can put a state that dispersion binds, as it does a large adsorbed molecule, far too high.", "search": "Each changed surface was searched with the potential PET-MAD-S 1.6, learned from r²SCAN without spin, with D3(BJ) added, in 480 to 720 relaxations from random starts, short hot dynamics, ligands placed anew, hops of anions and hops of protons. The lowest forms were then annealed and ranked again by a second learned potential, for further starts. Only forms in which every ligand is whole and bonded to the reacting atom, and no other metal atom has moved by over 1.6 Å, were counted. Those counts include a deeper search, from new starts and with more moves of anions, for the surface with 2 Cl and 1 PMe₃ on its Cu atom and 2 H on its O atoms, the surface with 2 Cl and 2 PMe₃ on its Cu atom and 2 H on its O atoms and the surface without its Cu atom and with 2 H in its place. Some of its starts had the Cl and OH where other ligands' searches had put them. The vacancy was also searched without the limit on moves, which found nothing over 0.1 eV below the given form. More starts were then made from these states' forms and their relatives' (with other ligands, or more or fewer, on this slab or a like one), and most were first relaxed and ranked with a second learned potential. Such a start led DFT to the given form of [the surface without its Cu atom and with 2 H in its place]. This record's counts and times leave out that ranking, and the starts that weren't kept. Molecules' shapes and spins were searched with the learned potential OrbMol-v2. DFT relaxed the lowest one or few of each, and its own lowest is given. A lower form may exist.", "crystal": "The bulk crystal is CuO in the space group P2_1/c, relaxed in r²SCAN+rVV10, with a 3×6×4 mesh of k-points. It starts as an antiferromagnet, and its largest moment in μB ends at 0.7 in HSE06-D3(BJ), 0.4 in RPBE, 0.3 in rev-vdW-DF2 and 0.6 in r²SCAN+rVV10."}, "known_errors": ["This sort of step hasn't been checked against measurements on surfaces.", "A search with twice the effort and another seed led DFT to a form of one of the changed surfaces over 0.1 eV lower in 11 of 46 repeated cases (by up to 1.33 eV). Those repeats were made without any deeper search. On halides, slabs with 1.5 to 2.1 times the atoms changed 12 cases' energies by 0.076 eV on average (2.1% of their mean size), and by at most 0.22. VASP, on the same structures and where it found the same total moments, changed 26 cases' energies by 0.035 eV on average (1.3% of their mean size), and by at most 0.18. A finer k-mesh changed 24 cases' energies by 0.007 eV on average (0.2% of their mean size), and by at most 0.08.", "With two or more ligands on the atom, one search alone can miss a far lower form. ", "Molecules and crystals passed our check of the changes between like cases, against measured or tabulated enthalpies, which include the vibrations that these energies lack. r²SCAN+rVV10's mean errors, with their shares of the enthalpies' mean size, were 0.17 eV (5%) for 19 sublimations of halides, 0.10 eV (9%) for 13 gaseous dimers and adducts, 0.31 eV (33%) for 9 gas reactions that each exchange two to four F for Cl (half of it from InF₃ alone) and 0.33 eV (35%) for 4 reactions that form gaseous acetylacetonates. In the first two groups its values mostly lie above the enthalpies. On r²SCAN+rVV10's structures the four shares were 4, 8, 50 and 52% in HSE06-D3(BJ); 11, 10, 39 and 46% in rev-vdW-DF2; 43, 42, 41 and 53% in RPBE; 4, 5, 35 and 24% in ωB97M-V.", "Energies are electronic ones, extrapolated to no smearing, with no zero-point, thermal or entropy terms and no spin–orbit coupling. They hold for this slab and coverage, and the slab's size wasn't varied for this case.", "These are differences between minima. No barrier was calculated, nor any decomposition of the ligands, and each gas is the one written molecule, though some would condense or form larger ones."], "doubts": ["r²SCAN+rVV10 makes CuO's cell 10% shorter along a and 14% longer along b than measured (Crystallography Open Database, 7212242), and the slab has that lattice.", "Some of these results are doubtful; see the notes after them."], "values": [{"quantity": "energy to take up the last ligand", "definition": "[the surface with 2 Cl and 1 PMe₃ on its Cu atom and 2 H on its O atoms] + PMe₃ → [the surface with 2 Cl and 2 PMe₃ on its Cu atom and 2 H on its O atoms]", "eV": {"r²SCAN+rVV10": -1.09, "rev-vdW-DF2": -1.03, "RPBE": -0.38}}, {"quantity": "energy for the atom to leave with its ligands", "definition": "[the surface with 2 Cl and 2 PMe₃ on its Cu atom and 2 H on its O atoms] → [the surface without its Cu atom and with 2 H in its place] + CuCl₂(PMe₃)₂", "eV": {"r²SCAN+rVV10": 2.73, "HSE06-D3(BJ)": 2.2, "rev-vdW-DF2": 2.55}}, {"quantity": "energy of the whole removal from this site", "definition": "[the starting surface] + 2 HCl + 2 PMe₃ → [the surface without its Cu atom and with 2 H in its place] + CuCl₂(PMe₃)₂", "eV": {"r²SCAN+rVV10": -3.42, "HSE06-D3(BJ)": -3.53, "rev-vdW-DF2": -2.83, "RPBE": -2.44}, "agreement": "The 3 methods with dispersion agree on the sign, and span 0.70 eV, or 20% of r²SCAN+rVV10's value. RPBE, without dispersion, has the same sign as r²SCAN+rVV10."}, {"quantity": "energy of the whole removal from the bulk crystal", "definition": "[one Cu atom's share of the bulk crystal] + 2 HCl + 2 PMe₃ → CuCl₂(PMe₃)₂ + H₂O", "eV": {"r²SCAN+rVV10": -2.43, "HSE06-D3(BJ)": -2.44, "rev-vdW-DF2": -2.38, "RPBE": -2.38}, "agreement": "The 3 methods with dispersion agree on the sign, and span 0.06 eV, or 2% of r²SCAN+rVV10's value. RPBE, without dispersion, has the same sign as r²SCAN+rVV10."}], "notes": ["In 1 of the slabs the program warned of a lower magnetic state than the order that is kept.", "In the search for the surface with 2 Cl and 1 PMe₃ on its Cu atom and 2 H on its O atoms, the learned potential met a form 1.27 eV below its own lowest, in which a ligand broke up or bonded to another atom than a metal's, and which DFT didn't calculate. That form was passed over, so the state may be metastable.", "With 2 Cl and 1 PMe₃, the Cu atom has moved 6.0 Å from its site, and is already partly removed.", "In the search for the surface with 2 Cl and 2 PMe₃ on its Cu atom and 2 H on its O atoms, the learned potential met a form 1.46 eV below its own lowest, in which a ligand broke up or bonded to another atom than a metal's, and which DFT didn't calculate. That form was passed over, so the state may be metastable.", "For the surface with 2 Cl and 2 PMe₃ on its Cu atom and 2 H on its O atoms, a form whose total moment is 2 μB smaller lies only 0.08 eV higher in r²SCAN+rVV10. The other methods didn't calculate it.", "With 2 Cl and 2 PMe₃, the Cu atom has moved 6.2 Å from its site, and is already partly removed.", "In RPBE and rev-vdW-DF2 a slab has next to no gap where r²SCAN+rVV10 gives it one, so those values are less sure.", "rev-vdW-DF2's values are less sure, since the program warned of the starting surface, the surface with 2 Cl and 1 PMe₃ on its Cu atom and 2 H on its O atoms, the surface with 2 Cl and 2 PMe₃ on its Cu atom and 2 H on its O atoms and the surface without its Cu atom and with 2 H in its place (changed order, unconfirmed state, lower energy magnetic state).", "In rev-vdW-DF2 the atoms' moments differ much from r²SCAN+rVV10's in the starting surface, the surface with 2 Cl and 1 PMe₃ on its Cu atom and 2 H on its O atoms, the surface with 2 Cl and 2 PMe₃ on its Cu atom and 2 H on its O atoms and the surface without its Cu atom and with 2 H in its place.", "RPBE's values are less sure, since the program warned of the starting surface, the surface with 2 Cl and 1 PMe₃ on its Cu atom and 2 H on its O atoms, the surface with 2 Cl and 2 PMe₃ on its Cu atom and 2 H on its O atoms and the surface without its Cu atom and with 2 H in its place (changed order, lower energy magnetic state, unconfirmed state).", "In RPBE the atoms' moments differ much from r²SCAN+rVV10's in the starting surface, the surface with 2 Cl and 1 PMe₃ on its Cu atom and 2 H on its O atoms, the surface with 2 Cl and 2 PMe₃ on its Cu atom and 2 H on its O atoms and the surface without its Cu atom and with 2 H in its place."], "states": {"about": "All of these are r²SCAN+rVV10's, unless a key names another method. An atom's number is its place in the cell, and a bonded neighbour is any atom within about 1.3 times the sum of the covalent radii. Atoms' moments are Hirshfeld's. A slab's gap and edges are those of the whole thin slab at its k-points, surface states and underside included, so they aren't the material's own. Those points omit Γ, so they can overstate even the slab's gap, and serve only to compare states. Where a molecule has no bound empty level, its LUMO is a state of its box. The dipole is the whole cell's, and is positive where its positive end is on top. Numbers differ from state to state. Positions are those of the reacting atom, its ligands and their bonded neighbours, or of the atoms around a vacancy, with the vacuum along +z.", "each": [{"state": "the starting surface", "formula": "Cu₆₄O₆₄", "bonded_neighbours_Å": {"Cu60": "O120 1.81, O112 1.90, O100 1.93"}, "bonds_that_tie_it_to_the_surface_Å": {"Cu60": [1.81, 1.9, 1.93]}, "bader_charges_e": {"Cu60": 0.99}, "moments_muB": {"cell": 0.0, "Cu60": 0.51, "sizes on the other Cu": "0.51 to 0.57"}, "gap_eV": {"r²SCAN+rVV10": 0.4, "HSE06-D3(BJ)": 2.13}, "band_edges_from_the_vacuum_eV": {"r²SCAN+rVV10": {"highest_filled": -5.41, "lowest_empty": -5.01}, "HSE06-D3(BJ)": {"highest_filled": -6.24, "lowest_empty": -4.11}}, "dipole_e_Å": 0.0, "positions_Å": "Cu60 -0.82 9.62 13.59; O100 -0.86 9.41 11.67; O112 -0.52 11.47 13.26; O120 -1.07 7.91 14.11"}, {"state": "the surface with 2 Cl and 1 PMe₃ on its Cu atom and 2 H on its O atoms", "formula": "Cu₆₄PC₃H₁₁O₆₄Cl₂", "other_starts_relaxed_by_dft_lie_higher_by_eV": [0.0, 0.09, 0.11, 0.14, 0.19], "bonded_neighbours_Å": {"Cu60": "O114 2.00, P131 2.14, Cl144 2.34, Cl130 2.62", "H129": "O120 0.98", "H145": "O119 0.97"}, "bonds_that_tie_it_to_the_surface_Å": {"Cu60": [2.0]}, "ligands'_bonds_to_metal_atoms_Å": ["Cl: Cl130–Cu36 2.39, Cl130–Cu45 2.35, Cl130–Cu60 2.62", "PMe₃: P131–Cu60 2.14", "Cl: Cl144–Cu60 2.34, Cl144–Cu62 2.27"], "rise_from_its_starting_place_Å": 2.39, "bader_charges_e": {"Cu60": 0.53, "Cl130": -0.58, "P131": 1.79, "Cl144": -0.61, "sum over the ligands": -0.96}, "moments_muB": {"cell": 0.0, "Cu60": 0.01, "sizes on the other Cu": "0.08 to 0.59"}, "gap_eV": {"r²SCAN+rVV10": 0.22, "HSE06-D3(BJ)": 1.6}, "dipole_e_Å": 0.64}, {"state": "the surface with 2 Cl and 2 PMe₃ on its Cu atom and 2 H on its O atoms", "formula": "Cu₆₄P₂C₆H₂₀O₆₄Cl₂", "other_starts_relaxed_by_dft_lie_higher_by_eV": [0.08, 0.08, 0.33, 0.45, 0.77], "bonded_neighbours_Å": {"Cu60": "P133 2.21, P146 2.21, Cl130 2.38, Cl132 2.52", "H129": "O100 0.98", "H131": "O120 0.96"}, "bonds_that_tie_it_to_the_surface_Å": {"Cu60": "none"}, "ligands'_bonds_to_metal_atoms_Å": ["Cl: Cl130–Cu45 2.24, Cl130–Cu60 2.38", "Cl: Cl132–Cu36 2.38, Cl132–Cu60 2.52, Cl132–Cu62 2.38", "PMe₃: P133–Cu60 2.21", "PMe₃: P146–Cu60 2.21"], "rise_from_its_starting_place_Å": 3.43, "bader_charges_e": {"Cu60": 0.42, "Cl130": -0.62, "Cl132": -0.6, "P133": 1.77, "P146": 1.77, "sum over the ligands": -0.82}, "moments_muB": {"cell": -2.0, "Cu60": 0.01, "sizes on the other Cu": "0.20 to 0.58"}, "gap_eV": {"r²SCAN+rVV10": 0.25, "HSE06-D3(BJ)": 1.28}, "band_edges_from_the_vacuum_eV": {"r²SCAN+rVV10": {"highest_filled": -4.11, "lowest_empty": -3.86}, "HSE06-D3(BJ)": {"highest_filled": -4.99, "lowest_empty": -3.71}}, "dipole_e_Å": 0.96, "positions_Å": "Cu36 4.85 9.69 13.70; Cu45 7.81 9.70 13.70; Cu60 5.57 10.31 17.02; Cu62 2.18 9.68 13.67; O100 10.71 9.42 11.82; O120 10.39 7.92 14.07; H129 10.67 9.36 12.80; Cl130 7.63 10.36 15.83; H131 10.37 8.28 14.96; Cl132 3.50 10.24 15.58; P133 5.40 12.36 17.82; C134 3.92 13.33 17.38; C135 6.76 13.50 17.43; C136 5.36 12.41 19.65; H137 3.90 14.27 17.94; H138 3.02 12.75 17.60; H139 3.94 13.55 16.32; H140 6.64 14.45 17.96; H141 6.78 13.69 16.36; H142 7.71 13.05 17.70; H143 4.50 11.84 20.02; H144 6.27 11.94 20.05; H145 5.30 13.43 20.02; P146 5.48 8.25 17.80; C147 4.04 7.26 17.29; C148 5.49 8.05 19.62; C149 6.89 7.21 17.29; H150 3.12 7.74 17.65; H151 4.10 6.24 17.68; H152 4.01 7.25 16.20; H153 5.48 6.99 19.90; H154 6.37 8.53 20.03; H155 4.61 8.54 20.04; H156 6.76 6.17 17.60; H157 7.00 7.27 16.20; H158 7.81 7.61 17.73"}, {"state": "PMe₃", "formula": "PC₃H₉", "bader_charges_e": {"P1": 1.6}}, {"state": "the surface without its Cu atom and with 2 H in its place", "formula": "Cu₆₃H₂O₆₄", "other_starts_relaxed_by_dft_lie_higher_by_eV": [0.12, 0.29, 0.41], "bonded_neighbours_Å": {"H128": "O119 0.98", "H129": "O111 0.97", "O119": "H128 0.98, Cu47 1.92, Cu60 1.93", "O99": "Cu46 1.88, Cu59 1.90, Cu41 1.91", "O111": "H129 0.97, Cu46 1.97, Cu57 1.98, Cu63 1.99"}, "moments_muB": {"cell": -1.0, "sizes on the other Cu": "0.50 to 0.58"}, "gap_eV": {"r²SCAN+rVV10": 0.39, "HSE06-D3(BJ)": 2.08}, "dipole_e_Å": 0.04, "positions_Å": "O99 -0.85 9.39 11.75; O111 -0.52 11.60 13.22; O119 -1.08 7.90 14.08; H128 -1.01 8.57 13.36; H129 -0.58 10.71 13.60"}, {"state": "CuCl₂(PMe₃)₂", "formula": "CuP₂C₆H₁₈Cl₂", "bonded_neighbours_Å": {"Cu1": "Cl2 2.25, Cl3 2.25, P17 2.26, P4 2.26"}, "bader_charges_e": {"Cu1": 0.68, "Cl2": -0.64, "Cl3": -0.64, "P4": 1.84, "P17": 1.84}, "moments_muB": {"molecule": 1.0, "Cu1": 0.46, "Cl2": 0.15, "Cl3": 0.15}, "homo_lumo_gap_eV": {"r²SCAN+rVV10": 1.05, "HSE06-D3(BJ)": 2.39}, "positions_Å": "Cu1 8.24 10.52 9.21; Cl2 6.95 9.95 7.46; Cl3 8.29 11.11 11.38; P4 8.70 8.36 9.69; C5 10.00 8.03 10.93; C6 7.20 7.64 10.42; C7 9.10 7.26 8.31; H8 10.03 6.97 11.19; H9 9.79 8.63 11.81; H10 10.97 8.33 10.53; H11 7.36 6.59 10.68; H12 6.39 7.73 9.70; H13 6.94 8.21 11.31; H14 8.33 7.37 7.55; H15 10.06 7.54 7.87; H16 9.15 6.22 8.64; P17 8.40 12.66 8.52; C18 8.69 12.96 6.75; C19 6.79 13.44 8.84; C20 9.59 13.73 9.37; H21 7.96 12.38 6.18; H22 9.69 12.62 6.49; H23 8.59 14.02 6.51; H24 6.79 14.49 8.53; H25 6.02 12.90 8.29; H26 6.58 13.37 9.91; H27 9.43 13.64 10.44; H28 9.47 14.77 9.06; H29 10.61 13.40 9.14"}, {"state": "HCl", "formula": "HCl", "bonded_neighbours_Å": {"H1": "Cl2 1.28"}, "bader_charges_e": {"H1": 0.29, "Cl2": -0.29}}, {"state": "H₂O", "formula": "H₂O", "bonded_neighbours_Å": {"H1": "O2 0.96"}, "bader_charges_e": {"H1": 0.57, "O2": -1.14}}]}, "notes_on_the_results": {"doubts": ["In the surface with 2 Cl and 1 PMe₃ on its Cu atom and 2 H on its O atoms Cu60 has lost its one unpaired spin, so it has gained or lost an electron, which the equation doesn't show.", "In the surface with 2 Cl and 2 PMe₃ on its Cu atom and 2 H on its O atoms no anion ties that atom to the surface, and CuP₂C₆H₁₈Cl₂ is held as an anion, with a Bader charge of -0.4. So that state is an ion pair, and not an adsorbed neutral molecule.", "In the surface with 2 Cl and 2 PMe₃ on its Cu atom and 2 H on its O atoms Cu60 has lost its one unpaired spin, so it has gained or lost an electron, which the equation doesn't show."]}, "run_times": ["r²SCAN+rVV10 relaxation in our DFT code, with the learned potential PET-MAD choosing the steps, 22 runs (128 to 158 atoms): 198 to 11,087 s each on 32 vCPUs (AMD EPYC, AMD EPYC 9755, Intel Xeon, Intel Xeon 6975P-C, Intel Xeon Platinum 8488C).", "r²SCAN+rVV10 single point in our DFT code, with a search for lower electronic states, 21 runs (128 to 158 atoms): 407 to 1,119 s each on 32 vCPUs (AMD EPYC, AMD EPYC 9755, Intel Xeon, Intel Xeon 6975P-C).", "search for low forms with the learned potential PET-MAD and D3(BJ), 22 runs (129 to 158 atoms): 971 to 4,401 s each on 16 vCPUs (AMD EPYC, Intel Xeon).", "search for low forms with the learned potential PET-MAD and D3(BJ) (128 atoms): 2,122 s on 32 vCPUs (AMD EPYC).", "rev-vdW-DF2 single point in our DFT code, with a search for lower electronic states, 5 runs (128 to 158 atoms): 1,757 to 5,266 s each on 32 vCPUs (AMD EPYC, AMD EPYC 9755, Intel Xeon 6975P-C).", "RPBE single point in our DFT code, with a search for lower electronic states, 5 runs (128 to 158 atoms): 2,203 to 6,934 s each on 32 vCPUs (AMD EPYC, AMD EPYC 9755, Intel Xeon 6975P-C).", "HSE06-D3(BJ) single point in our DFT code, with a search for lower electronic states, 5 runs (128 to 158 atoms): 46 to 93 s each on one H100.", "anneals by molecular dynamics, and relaxations with a learned potential, and not DFT, 4 runs (129 to 158 atoms): 78 to 165 s each on one shared H100.", "search for a molecule's low forms with the learned potential OrbMol-v2, 4 runs (2 to 29 atoms): 8 to 104 s each on 8 vCPUs (AMD EPYC).", "r²SCAN+rVV10 relaxation of a molecule in our DFT code, with the learned potential OrbMol-v2 choosing the steps, 4 runs (2 to 29 atoms): 13 to 258 s each on 16 vCPUs (AMD EPYC).", "r²SCAN+rVV10 single point of a molecule in our DFT code, with a search for lower electronic states, 3 runs (2 to 13 atoms): 32 to 38 s each on 8 vCPUs (AMD EPYC).", "rev-vdW-DF2 single point of a molecule in our DFT code, with a search for lower electronic states, 3 runs (2 to 13 atoms): 18 to 22 s each on 8 vCPUs (AMD EPYC).", "RPBE single point of a molecule in our DFT code, with a search for lower electronic states, 3 runs (2 to 13 atoms): 9 to 13 s each on 8 vCPUs (AMD EPYC).", "HSE06-D3(BJ) single point of a molecule in our DFT code, with a search for lower electronic states, 3 runs (2 to 13 atoms): 17 to 32 s each on 8 vCPUs (AMD EPYC).", "ωB97M-V single point of a molecule in our DFT code, with a search for lower electronic states, 3 runs (2 to 13 atoms): 60 to 83 s each on 8 vCPUs (AMD EPYC).", "r²SCAN+rVV10 single point of a molecule in our DFT code, with a search for lower electronic states (29 atoms): 183 s on 16 vCPUs (AMD EPYC).", "rev-vdW-DF2 single point of a molecule in our DFT code, with a search for lower electronic states (29 atoms): 94 s on 16 vCPUs (AMD EPYC).", "RPBE single point of a molecule in our DFT code, with a search for lower electronic states (29 atoms): 59 s on 16 vCPUs (AMD EPYC).", "HSE06-D3(BJ) single point of a molecule in our DFT code, with a search for lower electronic states (29 atoms): 18 s on one H200.", "ωB97M-V single point of a molecule in our DFT code, with a search for lower electronic states (29 atoms): 22 s on one H200.", "r²SCAN+rVV10 single point of the bulk crystal in our DFT code, with a search for lower electronic states (16 atoms): 14 s on 16 vCPUs (AMD EPYC).", "rev-vdW-DF2 single point of the bulk crystal in our DFT code, with a search for lower electronic states (16 atoms): 15 s on 16 vCPUs (AMD EPYC).", "RPBE single point of the bulk crystal in our DFT code, with a search for lower electronic states (16 atoms): 12 s on 16 vCPUs (AMD EPYC).", "HSE06-D3(BJ) single point of the bulk crystal in our DFT code, with a search for lower electronic states (16 atoms): 17 s on one H200."]}